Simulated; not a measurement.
{"formula": "Ag2GeS3", "space_group": "P2_1/c", "property": "effective masses", "method": {"name": "r²SCAN without spin–orbit coupling or phonons, as the bare bands' conductivity masses, averaged over each edge's carriers at 300 K", "program": "The DFT code and BoltzTraP2 26.3.1", "known_error": "In our tests against HSE06 with spin–orbit coupling, r²SCAN's mean masses were 8% off for the electrons of 12 semiconductors and 13% off for the holes of nine, which were mostly too light."}, "notes": ["A carrier's mass is the harmonic mean over directions.", "The distance to the next band is the least at one k-point, among the states within 0.1 eV of the edge.", "Coordinates of k are in the reciprocal axes of the conventional cell.", "The remaining notes are on the crystal's structure and ground state.", "r²SCAN puts Cu's and Ag's filled d levels too high, so such a compound's gap is typically 0.6 to 1.1 eV too narrow, and can close."], "caution": "The crystal's structure or ground state is in some doubt; see the notes after the results.", "values": {"electron_mass_mₑ": 0.22, "electron_masses_by_direction_mₑ": {"at 24° from the normal to the bc plane": 0.2, "along b": 0.23, "at 5° from [10−1]": 0.24}, "electron_density_of_states_mass_mₑ": 0.21, "effective_density_of_conduction_states_at_300_K_per_cm3": 2.5e+18, "conduction_bottom_at": "Γ", "distance_to_the_next_conduction_band_eV": 0.92, "hole_mass_mₑ": 2.1, "hole_masses_by_direction_mₑ": {"at 12° from the normal to the ab plane": 1.6, "at 12° from a": 2.3, "along b": 2.6}, "hole_density_of_states_mass_mₑ": 3.9, "effective_density_of_valence_states_at_300_K_per_cm3": 1.9e+20, "valence_top_at": "near k = (0.43, 0.43, −0.43)", "distance_to_the_next_valence_band_eV": 0.0}, "structure": {"cell": {"a": 6.706, "b": 6.72, "c": 13.429, "beta": 118.11}, "sites": [["Ag", "4e", 0.0181, 0.1202, 0.3851], ["Ag", "4e", 0.2638, 0.5262, 0.7518], ["Ge", "4e", 0.3361, 0.6601, 0.4976], ["S", "4e", 0.0454, 0.7429, 0.8408], ["S", "4e", 0.3453, 0.1762, 0.0226], ["S", "4e", 0.3818, 0.6957, 0.1525]], "relaxed_in": "r²SCAN", "starting_structure": "a guess, made by putting other elements into another crystal's structure, and relaxing or resizing it with learned potentials"}, "ground_state": {"method": "r²SCAN", "program": "dft", "energy_above_hull_meV_per_atom": 11, "magnetic_order": "none"}, "notes_on_the_results": {"notes": ["The remaining notes are on the crystal's structure and ground state.", "The crystal lies 11 meV per atom above another structure of this formula, one from our own calculations in space group Cc.", "Another structure of this formula, one from the Materials Project in space group Cmc2_1, lies 6 meV per atom below the crystal."]}, "run_times": {"this_property": ["r²SCAN single point with band energies, 6 runs (24 atoms, 18 k-points): from 16 s (bands at 33 k-points) to 55 s (bands at 320 k-points) on 16 vCPUs (AMD EPYC), summing to 4.3 min.", "r²SCAN single point with band energies (24 atoms, 18 k-points, bands at 1 k-point): 15 s on 4 vCPUs (AMD EPYC).", "BoltzTraP2, band interpolation and Boltzmann transport (24 atoms, 5 bands, 743 irreducible k-points): 20 s on 4 vCPUs (AMD EPYC).", "Together these used 71 vCPU-minutes."]}}